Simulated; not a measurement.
{"series": "CoH(tmeda)Cl* + H* → Co(tmeda)Cl* + H2* (tmeda is tetramethylethylenediamine, C6H16N2), on the clean faces of conductors", "what_changes": "the face", "about": "These values are gathered from the members' own records, and the series may have further members that aren't given here. A pair of members is compared in the methods that have both. The methods disagree on it if two put it in opposite orders, each by more than any stated margin, and it's otherwise too close to tell if one is within that margin. Signs are counted likewise. A percentage is null where the mean size is within the margin. Agreement between methods doesn't show that they're right.", "quantities": [{"quantity": "the reaction's energy, in eV", "methods_and_checks": ["Plane-wave PAW DFT. rev-vdW-DF2 made the structures and vibrations, from starts that learned potentials proposed, and r²SCAN+rVV10, optB88-vdW and RPBE are single points on those structures. optB88-vdW is close kin to rev-vdW-DF2, so their agreement shows little, and RPBE has no dispersion, so it binds large fragments too weakly. A star marks what is adsorbed. Each fragment is alone in its cell on a clean face, where a film that grows is crowded and rough. Energies are electronic, with no zero-point energy unless they say so. Against 9 binding energies of H, O and small molecules on Ru, Rh and Ir, derived from measurements, the mean absolute error was 0.33 eV (29% of the mean size) in rev-vdW-DF2, 0.49 (43%) in r²SCAN+rVV10, 0.33 (29%) in optB88-vdW and 0.29 (25%) in RPBE. In rev-vdW-DF2, all of them were too strong. RPBE's error is mostly that of NH₃ and two alkanes, which it binds too weakly or not at all. In rev-vdW-DF2, 7 differences between them of over 0.2 eV (0.61 on average) were 25% off, and 100% had the right sign. So rev-vdW-DF2 missed our pass mark (0.2 eV and 25%, with differences under 50% off and 85% right in sign). Trends between faces are barely tested. No measured case had a halogen, a precursor or a large ligand, or was on Mo or a compound. In all 26 whole reactions that were checked against tabulated enthalpies (of metal halides, carbonyls and RuO₄), all four methods put the way from the gaseous precursor to the film too far uphill, by a mean 1.6 to 1.9 eV a molecule (47% to 57% of the mean size). Their spread doesn't show this error, and how it's shared among the steps is unknown."], "members": [{"member": "Co(0001)", "note": "Co(tmeda)Cl* has a pose 0.29 eV lower in rev-vdW-DF2 that counts as broken, though its Co–Cl distance is only 2.90 Å, so its energy depends on where a bond is taken to end.", "rev-vdW-DF2": 0.9, "r²SCAN+rVV10": 1.05, "optB88-vdW": 0.86, "RPBE": 0.95}, {"member": "CoAl(110)", "note": "CoH(tmeda)Cl* has a moment, but r²SCAN+rVV10 would make the whole slab a magnet. So that method ran without spin, and its energy includes rev-vdW-DF2's change with spin, of -0.41 eV. CoH(tmeda)Cl* had the program's warning on its electronic state: unconfirmed state. Co(tmeda)Cl* has a moment, but r²SCAN+rVV10 would make the whole slab a magnet. So that method ran without spin, and its energy includes rev-vdW-DF2's change with spin, of -0.22 eV.", "rev-vdW-DF2": 1.43, "optB88-vdW": 1.3, "RPBE": 1.22}]}]}